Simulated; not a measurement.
{"formula": "V4Ru5In", "space_group": "P4/mmm", "property": "magnetic ordering temperature, exchange couplings and magnons", "method": {"name": "r²SCAN linear response, with a classical Monte Carlo", "program": "The DFT code and UppASD 6.0.2"}, "notes": ["The spins are turned slightly, with all the electrons free to relax, and the energy is mapped on E = −Σ J e·e over pairs of unit vectors, so a positive J favours parallel spins.", "The Curie–Weiss temperature is much rougher than an ordering temperature, and can have the wrong sign where couplings compete.", "A coupling's neighbours are the number of such pairs that an atom of its first site has, on average.", "An element's sites are numbered as they come in the structure.", "The remaining notes are on the crystal's structure and ground state.", "r²SCAN can give a metal moments that are too large, or that the real one lacks, and can choose the wrong order."], "caution": "Some of these results are doubtful; see the notes after them.", "structure": {"cell": {"a": 3.004, "c": 15.581}, "sites": [["V", "2g", 0, 0, 0.0962], ["V", "2g", 0, 0, 0.2907], ["Ru", "1c", 0.5, 0.5, 0], ["Ru", "2h", 0.5, 0.5, 0.1887], ["Ru", "2h", 0.5, 0.5, 0.3754], ["In", "1b", 0, 0, 0.5]], "relaxed_in": "r²SCAN", "starting_structure": "a calculated one from the Alexandria database"}, "values": {"curie_temperature_K": 202, "mean_field_temperature_K": 259, "curie_weiss_temperature_K": 255, "model_keeps_the_order": true, "magnon_bandwidth_meV": 435, "mean_spins_with_what_they_induce_μB": {"V1": 0.61, "V2": 0.46}, "chief_couplings": [{"pair": "V1–V1", "distance_Å": 3.0, "neighbours": 5, "J_meV": 10.1}, {"pair": "V1–V1", "distance_Å": 4.25, "neighbours": 4, "J_meV": -2.3}, {"pair": "V1–V1", "distance_Å": 4.25, "neighbours": 4, "J_meV": -1.6}, {"pair": "V2–V2", "distance_Å": 3.0, "neighbours": 4, "J_meV": 8.2}, {"pair": "V2–V2", "distance_Å": 4.25, "neighbours": 4, "J_meV": 2.5}, {"pair": "V2–V2", "distance_Å": 6.01, "neighbours": 4, "J_meV": 2.1}, {"pair": "V2–V2", "distance_Å": 7.18, "neighbours": 4, "J_meV": -0.42}, {"pair": "V1–V2", "distance_Å": 3.03, "neighbours": 1, "J_meV": 5.8}, {"pair": "V1–V2", "distance_Å": 5.22, "neighbours": 4, "J_meV": 1.9}]}, "ground_state": {"method": "r²SCAN", "program": "dft", "energy_above_hull_meV_per_atom": 6, "magnetic_order": "ferromagnetic", "kind_of_order_is_decided_in_this_method": false}, "notes_on_the_results": {"notes": ["In this calculation it is a metal. The moment on Ru3 (0.11 μB) counts as induced, and not as a spin. Induced moments are by Hirshfeld's partitioning.", "All of one atom's couplings add up to: V1 +65.8, V2 +68.0 meV. The model fades them out between 12 and 24 Å, and each sum is of the faded ones, though the chief couplings are given whole. Couplings that aren't listed change these sums markedly.", "In the model this order is stable against every small turn, so no spiral, canting or other order lies lower.", "Moments this small change their size as they turn, which the model leaves out, so the temperatures may be wrong by a factor of two or more.", "The magnons are from linear spin-wave theory without anisotropy, and the stiffness D of ħω = Dq² is 462 meV Å², the geometric mean of three principal values that run from 82 to 1100. That is an exchange stiffness A of 2.8 pJ/m. But the long waves depend too much on distant couplings for that to be given as a value. The higher magnons would be broadened by the electrons' spin flips. The model holds these small moments at a fixed size, so its magnons may be far off.", "The response is on a k-mesh of 648 points, with a smearing of 0.1 eV.", "A metal's distant couplings converge slowly. In our test on 142 metals of up to 16 atoms, by the force theorem, a k-mesh 1.5 times as fine, with the couplings faded out by 36 Å, changed the mean-field temperature by a median 1%. It changed those stiffnesses and magnon speeds that we would give as values by a median 3%, and one in ten by over 14%, and it reversed the order's stability against small turns in 9 of the metals.", "The remaining notes are on the crystal's structure and ground state.", "The magnetic order is undecided, since the lowest states are too close to rank with confidence."]}, "run_times": {"this_property": ["r²SCAN single point (10 atoms, 98 k-points, spin-polarised, light settings): 11 s on 4 vCPUs (AMD EPYC).", "r²SCAN single point with exchange couplings (10 atoms, 648 k-points, spin-polarised): 22 min on 8 vCPUs (Intel Xeon).", "UppASD, classical Heisenberg Monte Carlo temperature scan with the model's ground state and spin waves (4 spins and 3,282 couplings per cell, supercells of some thousands of spins): 11 min on 4 vCPUs (AMD EPYC).", "Together these used 3.7 vCPU-hours."]}}